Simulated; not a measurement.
{"formula": "Ge(SeO3)2", "space_group": "P2_1/c", "property": "electric field gradients and quadrupole couplings", "method": {"name": "r²SCAN", "program": "dft", "known_error": "In our tests on 74 crystals, 83 quadrupole couplings of various elements lay typically 10% from the measured ones, and within 25% four times in five, though small ones can be far off."}, "notes": ["The gradients are for atoms at rest. Vzz is the tensor's principal value of largest size. A coupling is the size of eQVzz/h, for the isotope's tabulated quadrupole moment Q (Stone, IAEA, INDC(NDS)-0833, 2021). A site's number counts its element's sites in the structure's order.", "The remaining notes are on the crystal's structure and ground state.", "The gap in r²SCAN is typically 20 to 30% too narrow, by our tests."], "values": {"sites": {"Ge": {"Vzz_1e21_V_per_m2": 1.11, "asymmetry": 0.03, "isotope": "73Ge", "quadrupole_coupling_size_MHz": 5.27, "highest_NQR_line_MHz": 0.879}, "Se": {"Vzz_1e21_V_per_m2": -34.6, "asymmetry": 0.09}, "O1": {"Vzz_1e21_V_per_m2": 14.6, "asymmetry": 0.57, "Vzz_axis": "towards a neighbouring Se", "isotope": "17O", "quadrupole_coupling_size_MHz": 9.05, "highest_NQR_line_MHz": 2.57}, "O2": {"Vzz_1e21_V_per_m2": 14.6, "asymmetry": 0.58, "Vzz_axis": "towards a neighbouring Se", "isotope": "17O", "quadrupole_coupling_size_MHz": 9.04, "highest_NQR_line_MHz": 2.56}, "O3": {"Vzz_1e21_V_per_m2": 14.4, "asymmetry": 0.51, "Vzz_axis": "towards a neighbouring Se", "isotope": "17O", "quadrupole_coupling_size_MHz": 8.94, "highest_NQR_line_MHz": 2.56}}}, "structure": {"cell": {"a": 5.067, "b": 6.88, "c": 8.831, "beta": 124.12}, "sites": [["Ge", "2a", 0, 0, 0], ["Se", "4e", 0.3103, 0.1727, 0.7964], ["O", "4e", 0.1951, 0.0891, 0.242], ["O", "4e", 0.2883, 0.7127, 0.5873], ["O", "4e", 0.284, 0.1605, 0.9829]], "relaxed_in": "r²SCAN", "starting_structure": "a calculated one from the Materials Project"}, "ground_state": {"method": "r²SCAN", "program": "dft", "energy_above_hull_meV_per_atom": 0, "magnetic_order": "none"}, "notes_on_the_results": {"notes": ["By Löwdin's projections, O1's p orbital along the axis of Vzz holds 1.38 electrons, and the two across it 1.79 each on average; O2's p orbital along the axis of Vzz holds 1.38 electrons, and the two across it 1.79 each on average; O3's p orbital along the axis of Vzz holds 1.39 electrons, and the two across it 1.79 each on average. These counts move charge from anions to cations, so they compare only between sites with like neighbours, and to about 0.03 electron. They can explain a change of tens of percent in a gradient, but no smaller one."]}, "run_times": {"this_property": ["r²SCAN single point with electric field gradients (18 atoms, 144 k-points): 6 s on 16 vCPUs (AMD EPYC).", "r²SCAN single point (18 atoms, 144 k-points): 9 s on 16 vCPUs (AMD EPYC).", "Together these used 4.0 vCPU-minutes."]}}